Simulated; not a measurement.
{"formula": "Li4AlSbO6", "space_group": "C2", "property": "Mössbauer parameters", "of": {"nucleus": "121Sb"}, "method": {"name": "r²SCAN", "program": "dft", "known_error": "In our tests its isomer shifts missed 16 measured ones by 0.5 mm/s on average, and its quadrupole couplings missed 83 measured ones of various elements, three of them Sb's, by 10% in the median."}, "notes": ["The parameters are for atoms at rest. Velocities are for the γ ray of 37.13 keV. The coupling is eQVzz, for the ground level's tabulated quadrupole moment Q of −543 mb (Stone, IAEA, INDC(NDS)-0833, 2021).", "The isomer shift is against InSb, from the density at the nucleus by a straight line that is fitted to the measured shifts of 16 sites. In our tests that line put InSb itself at +0.47 mm/s, and not at zero. How well it ranks similar crystals hasn't been tested.", "Spin–orbit coupling is left out, which can move the gradients at and beside Sb. In our tests it moved some heavy elements' by next to nothing, and Bi's in Bi₂Se₃ by over half.", "The remaining notes are on the crystal's structure and ground state.", "The gap in r²SCAN is typically 20 to 30% too narrow, by our tests."], "values": {"sites": {"Sb": {"isomer_shift_mm_per_s": 8.13, "quadrupole_coupling_mm_per_s": -1.28, "Vzz_1e21_V_per_m2": 2.91, "asymmetry": 0.72, "Vzz_axis": "at 51° to its shortest bond (to O)"}}}, "structure": {"cell": {"a": 5.055, "b": 8.755, "c": 5.095, "beta": 109.28}, "sites": [["Li", "2a", 0, 0, 0], ["Li", "2a", 0, 0.3186, 0], ["Li", "2a", 0, 0.6762, 0], ["Li", "2b", 0, 0.1615, 0.5], ["Al", "2b", 0, 0.8297, 0.5], ["Sb", "2b", 0, 0.4953, 0.5], ["O", "4c", 0.2173, 0.6664, 0.728], ["O", "4c", 0.2393, 0.8387, 0.2745], ["O", "4c", 0.2477, 0.9808, 0.7248]], "relaxed_in": "r²SCAN", "starting_structure": "a calculated one from the Open Quantum Materials Database"}, "ground_state": {"method": "r²SCAN", "program": "dft", "energy_above_hull_meV_per_atom": 0, "magnetic_order": "none"}, "notes_on_the_results": {"notes": ["By Löwdin's projections, Sb's valence shell holds 0.96 s and 1.84 p electrons, of which the p orbital along the axis of Vzz holds 0.62 electrons, and the two across it 0.61 each on average. These counts move charge from anions to cations, so they compare only between sites with like neighbours, and to about 0.03 electron. In our tests an imbalance of under 0.2 electron followed the gradient poorly. In a few test crystals an s electron was worth about −19 mm/s of shift, and a p electron +1."]}, "run_times": {"this_property": ["r²SCAN single point with electric field gradients (12 atoms, 360 k-points): 29 s on 4 vCPUs (Intel Xeon).", "r²SCAN single point (12 atoms, 360 k-points): 35 s on 4 vCPUs (Intel Xeon).", "Together these used 4.3 vCPU-minutes."]}}